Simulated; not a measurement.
{"formula": "Zr4PdPt3", "space_group": "Pm", "property": "electric field gradients and quadrupole couplings", "method": {"name": "r²SCAN", "program": "our DFT code", "known_error": "These runs use's own PAW data, which differ from the ground state's."}, "notes": ["The gradients are for atoms at rest. Vzz is the tensor's principal value of largest size. A coupling is the size of eQVzz/h, for the isotope's tabulated quadrupole moment Q (Stone, IAEA, INDC(NDS)-0833, 2021). A site's number counts its element's sites in the structure's order.", "Spin–orbit coupling is left out, which can move the gradients at and beside Pt. In our tests it moved some heavy elements' by next to nothing, and Bi's in Bi₂Se₃ by over half."], "caution": "Some of these results are doubtful; see the notes after them.", "structure": {"cell": {"a": 5.439, "b": 4.371, "c": 6.424, "beta": 90.13}, "sites": [["Zr", "1a", 0, 0, 0], ["Zr", "1a", 0.2064, 0, 0.4994], ["Zr", "1b", 0.4936, 0.5, 0.1455], ["Zr", "1b", 0.7108, 0.5, 0.6398], ["Pd", "1a", 0.5146, 0, 0.8679], ["Pt", "1a", 0.6879, 0, 0.3648], ["Pt", "1b", 0.012, 0.5, 0.2735], ["Pt", "1b", 0.1982, 0.5, 0.7769]], "relaxed_in": "r²SCAN", "starting_structure": "a guess, made by putting other elements into another crystal's structure, and relaxing or resizing it with learned potentials"}, "values": {"sites": {"Zr1": {"Vzz_1e21_V_per_m2": 7.19, "asymmetry": 0.62, "isotope": "91Zr", "quadrupole_coupling_size_MHz": 30.6, "highest_NQR_line_MHz": 8.63}, "Zr2": {"Vzz_1e21_V_per_m2": -4.94, "asymmetry": 0.95, "isotope": "91Zr", "quadrupole_coupling_size_MHz": 21.0, "highest_NQR_line_MHz": 5.6}, "Zr3": {"Vzz_1e21_V_per_m2": -6.51, "asymmetry": 0.74, "isotope": "91Zr", "quadrupole_coupling_size_MHz": 27.7, "highest_NQR_line_MHz": 7.64}, "Zr4": {"Vzz_1e21_V_per_m2": -5.98, "asymmetry": 0.76, "isotope": "91Zr", "quadrupole_coupling_size_MHz": 25.4, "highest_NQR_line_MHz": 7.0}, "Pd": {"Vzz_1e21_V_per_m2": 9.31, "asymmetry": 0.07, "isotope": "105Pd", "quadrupole_coupling_size_MHz": 149, "highest_NQR_line_MHz": 44.5}, "Pt1": {"Vzz_1e21_V_per_m2": 26.1, "asymmetry": 0.28, "Vzz_axis": "at 88° to its shortest bond (to Zr)"}, "Pt2": {"Vzz_1e21_V_per_m2": 27.3, "asymmetry": 0.14, "Vzz_axis": "at 90° to its shortest bond (to Zr)"}, "Pt3": {"Vzz_1e21_V_per_m2": 27.9, "asymmetry": 0.04, "Vzz_axis": "at 89° to its shortest bond (to Zr)"}}}, "ground_state": {"method": "r²SCAN", "program": "our DFT code", "energy_above_hull_meV_per_atom": 8, "magnetic_order": "none"}, "notes_on_the_results": {"notes": ["By Löwdin's projections in our DFT code, Pt1's d orbitals hold 8.88 electrons, and dxy + dx²−y² − (dxz + dyz)/2 − dz² is −0.05, with z along the axis of Vzz; Pt2's d orbitals hold 8.88 electrons, and dxy + dx²−y² − (dxz + dyz)/2 − dz² is −0.07, with z along the axis of Vzz; Pt3's d orbitals hold 8.89 electrons, and dxy + dx²−y² − (dxz + dyz)/2 − dz² is −0.05, with z along the axis of Vzz. These counts move charge from anions to cations, so they compare only between sites with like neighbours, and to about 0.03 electron. A positive imbalance makes Vzz more positive, but uneven p orbitals, which aren't counted, often outweigh it.", "The gradient at Pd, Pt1, Pt2 and Pt3 is what is left of large parts that cancel. In our repeats of gradients over 0.3 × 10²¹ V/m² that passed our other checks, our DFT code's and VASP's sizes differed by over a quarter at 3 of 36 sites of Pd.", "At Zr1, Zr2, Zr3, Zr4 and Pd, a coarser mesh of k-points may change the gradient by up to a quarter, or by 0.04 × 10²¹ V/m² where it is small.", "We haven't compared a gradient at Pt1, Pt2 and Pt3 with measurement, so the known error doesn't cover it.", "Where the asymmetry is near 1, Vzz's sign and axis say little."]}, "run_times": {"this_property": ["Our DFT code, r²SCAN single point with electric field gradients (8 atoms, 2,574 k-points): 2.4 min on 16 vCPUs (Intel Xeon).", "Our DFT code, r²SCAN single point with electric field gradients on a coarser k-mesh as a check (8 atoms, 1,200 k-points): 3.0 min on 4 vCPUs (Intel Xeon).", "Our DFT code, r²SCAN single point (8 atoms, 560 k-points): 24 s on 16 vCPUs (AMD EPYC).", "Together these used 56 vCPU-minutes."]}}